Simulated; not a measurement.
{"formula": "Rb2B2Se7", "space_group": "C2/c", "property": "Bader charges", "method": {"name": "r²SCAN+rVV10, with Bader's analysis of the density", "program": "our DFT code", "known_error": "In our tests on over 100 crystals, our DFT code's and VASP's mean charges of an element differed by 0.01 e in the median, and by about 0.3 e at most, in perchlorates, where our DFT code's match a calculation with all the electrons."}, "notes": ["Sites are numbered by element in the order of the structure's list, and are given only where an element's atoms differ by 0.05 e or more.", "A Bader charge is not an oxidation state: in a salt it's usually smaller, and in an alloy it also counts how the atoms share the space.", "Our own script averages the atoms' charges, and gives any maximum of the density on a bond between two like atoms of a non-metal or metalloid to those atoms.", "The remaining notes are on the crystal's structure and ground state.", "The gap in r²SCAN+rVV10 is typically 20 to 30% too narrow, by our tests."], "values": {"mean_charges_e": {"Rb": 0.82, "B": 0.87, "Se": -0.48}, "charges_of_unlike_sites_e": {"Se1": -0.67, "Se2": -0.44, "Se3": -0.46, "Se4": -0.45}, "mean_basin_volumes_Å3": {"Rb": 28.4, "B": 6.4, "Se": 33.0}}, "structure": {"cell": {"a": 15.723, "b": 7.248, "c": 12.388, "beta": 121.09}, "sites": [["Rb", "8f", 0.1046, 0.2312, 0.0197], ["B", "8f", 0.1161, 0.2709, 0.3487], ["Se", "4e", 0, 0.4539, 0.25], ["Se", "8f", 0.0817, 0.014, 0.2671], ["Se", "8f", 0.1301, 0.2917, 0.5218], ["Se", "8f", 0.228, 0.3851, 0.3337]], "relaxed_in": "r²SCAN+rVV10", "starting_structure": "a measured one from the Crystallography Open Database"}, "ground_state": {"method": "r²SCAN+rVV10", "program": "our DFT code", "energy_above_hull_meV_per_atom": 0, "magnetic_order": "none"}, "run_times": {"this_property": ["Our DFT code, r²SCAN+rVV10 single point with Bader charges (22 atoms, 60 k-points): 24 s on 16 vCPUs (AMD EPYC)."]}}